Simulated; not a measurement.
{"material": "amorphous SiO₂/largely crystalline HfO₂ with an oxide layer of 50% Ca and 50% Nb, at 3.6×10¹⁴ cations/cm²", "family": "thinner and thicker dipole layers between amorphous silica and largely crystalline hafnia", "design": {"dopant": "Ca", "codopant": "Nb", "share": 50, "cations": 4}, "added_cations_1e14_per_cm2": {"Ca": 1.81, "Nb": 1.81}, "method": "Learned potentials made this structure. NEP89 quenched the two films, and PET-MAD relaxed them, and then, with every mass set to 25 u, melted the middle of the stack at 5000 K, held it at 3200 K for 4.5 ps, cooled it to 1400 K in 9 ps and then to 100 K, and relaxed it. r²SCAN at 500 eV (PAW, Γ point, dipole correction) then relaxed it for up to 12 steps, towards 0.12 eV/Å. Atoms tagged 0 stayed where the potentials put them, and those tagged 2 moved as one body. The undoped stacks' and crystalline oxides' values were calculated beforehand in the DFT code, with the same PAW files. A threshold shift is the vacuum step of a blank, which is the same stack with a layer of HfO₂, less this stack's. The blank's layer has as many cations as this one. What HSE06 adds to the blank is taken from a blank with eight. No cell was tested for whether bonds still join the silica to the hafnia.", "check_against_measurements": "At this dose the method failed its check. With La, Al and Y, mean shifts from the blank were 0.165 V off, where predicting no shift gives 0.166, though the three came out in the measured order. From the stack with no layer, which wasn't the check's zero, they were 0.05 V off. The measured values were interpolated or scaled from other doses, and the other elements and quantities are unchecked at this one. No measured shift was compared for Ca. No measured shift was compared for Nb.", "limits": "There is no silicon channel, gate metal or fixed charge, and the layer was put at the interface by hand. The potentials have no explicit long-range electrostatics. PET-MAD's energies favour large dipoles more than r²SCAN's do, so it probably exaggerates differences between layers. The slab's free faces can set its gap. The melt's height is fixed by an assumed volume for each oxide, which the added thickness mostly repeats.", "note": "This is one small glass. Its step scatters from glass to glass by 0.6 to 1.2 V, depending on the layer, so only the mean of many is a prediction. A state's shares are as the DFT code divides it among the atoms, and another division would give other shares.", "zero_of_the_shifts": "The blank only adds HfO₂ to HfO₂, which should shift nothing, yet its vacuum step lies 0.21 ± 0.05 V from that of the stack with no layer, for an unknown cause. So the zero of these shifts is unsure by about that much, and those from the blank were mostly more negative than the measured ones.", "threshold_shift_of_all_cells_V": {"mean": -0.224, "standard_error": 0.067, "cells": 128, "mean_from_the_stack_with_no_layer": -0.011}, "r2SCAN": {"vacuum_step_hafnia_less_silica_eV": -1.512, "slab_gap_eV": 3.428, "highest_filled_state_shares": {"O": 0.94, "Si": 0.04, "Hf": 0.0, "Nb": 0.0, "Ca": 0.02}, "lowest_empty_state_shares": {"O": 0.33, "Si": 0.01, "Hf": 0.06, "Nb": 0.6, "Ca": 0.0}, "threshold_shift_V": 0.324, "largest_force_left_eV_per_angstrom": 0.101, "dopants": {"Ca": {"effective_coordination_number": 5.27, "oxygen_bond_angstrom": 2.311, "share_of_its_oxygens_on_Si": 0.42, "share_of_its_oxygens_on_Hf": 0.75}, "Nb": {"effective_coordination_number": 5.26, "oxygen_bond_angstrom": 1.947, "share_of_its_oxygens_on_Si": 0.55, "share_of_its_oxygens_on_Hf": 0.64}}, "Si_O_Si_bridges": 39, "oxygens_on_one_Si": 19, "O_O_bonds": 0}, "structure_from_the_learned_potentials": {"cell_angstrom": [10.5, 10.5, 28.0], "elements": "O O O O O O Si O O O O O Si Si O O Si O O Si O O Si Si O O O Si O Si Si O O O O O Si O O O Si O O Si Si Si O Si Si Si Si Si O O Si Si O O O O O Si O O Si O O O O O O O Hf O Hf Hf O Hf Hf Hf O Hf O O O O O O O Hf Hf O Hf Hf O O O O Hf O O O Hf O O O O Hf O O O O O Hf O O O Hf Hf Hf O Hf O O O Hf Hf O O O O O O O O O O Hf Hf O O O Hf O O O O Nb O O O Ca Nb Ca O", "tags": "11011101000011110100001111110101011001101010001011111001111110011000000121112121222212212121211121221121211211122111211112222122112212222121112211111111111", "positions_angstrom": [[8.958, 3.243, 11.662], [1.574, 8.974, 11.662], [5.738, 10.232, 6.398], [0.07, 9.939, 14.525], [0.747, 4.122, 12.995], [3.572, 10.447, 10.79], [6.43, 6.566, 7.627], [10.315, 1.753, 13.3], [1.25, 0.537, 7.512], [0.655, 1.933, 5.391], [3.642, 8.702, 6.837], [6.142, 5.999, 9.148], [4.747, 3.521, 11.05], [4.753, 6.172, 9.941], [10.064, 1.324, 9.176], [3.966, 8.734, 12.713], [0.728, 7.141, 8.028], [2.197, 1.841, 9.591], [9.621, 7.134, 5.481], [8.644, 1.46, 8.366], [10.139, 5.967, 7.785], [3.02, 0.403, 5.719], [1.372, 5.597, 13.292], [1.696, 0.385, 17.831], [5.601, 1.476, 14.532], [7.319, 8.161, 11.67], [9.216, 9.96, 12.291], [9.827, 3.3, 13.036], [0.461, 9.756, 5.286], [2.774, 5.923, 15.924], [0.999, 1.764, 8.548], [4.091, 4.719, 10.102], [2.16, 6.698, 7.375], [1.05, 7.387, 9.579], [6.379, 3.755, 11.192], [4.944, 6.432, 6.912], [1.363, 0.512, 5.895], [7.756, 2.233, 9.53], [7.064, 1.406, 12.152], [7.773, 0.113, 8.14], [3.649, 1.095, 9.659], [8.379, 9.39, 5.969], [5.059, 6.653, 11.446], [7.14, 9.61, 7.026], [4.124, 10.233, 6.776], [3.674, 7.267, 7.547], [4.715, 2.19, 10.087], [10.28, 2.947, 6.376], [0.953, 7.558, 11.162], [6.701, 0.782, 13.632], [9.601, 0.35, 13.588], [7.541, 2.633, 11.104], [6.374, 9.631, 13.662], [0.056, 8.493, 7.432], [9.87, 8.713, 5.979], [2.909, 9.79, 12.083], [8.202, 0.678, 14.411], [2.643, 0.31, 13.324], [4.031, 3.387, 12.442], [9.874, 7.534, 11.515], [8.874, 3.901, 14.199], [9.252, 5.818, 6.429], [8.962, 2.128, 6.914], [1.739, 6.337, 11.895], [8.785, 8.385, 12.323], [9.746, 4.379, 5.785], [3.961, 7.389, 9.142], [6.796, 8.162, 7.69], [7.65, 5.815, 6.834], [4.055, 0.388, 8.27], [0.745, 3.134, 7.692], [8.686, 7.951, 13.903], [5.21, 6.809, 21.184], [9.326, 4.465, 18.268], [5.1, 0.672, 17.331], [8.718, 4.33, 16.12], [5.209, 2.925, 22.657], [6.764, 8.526, 18.54], [3.46, 4.221, 22.287], [2.029, 10.119, 15.063], [1.71, 2.926, 22.66], [6.961, 9.472, 22.285], [10.46, 0.443, 20.899], [6.96, 2.972, 20.703], [6.426, 9.757, 16.61], [5.212, 8.178, 22.655], [5.21, 0.118, 22.709], [1.956, 1.686, 18.889], [3.458, 2.971, 20.702], [0.19, 5.998, 18.14], [3.46, 9.472, 22.285], [0.371, 8.001, 17.333], [6.958, 4.222, 22.287], [10.414, 2.709, 18.434], [5.035, 9.568, 18.73], [5.101, 4.35, 18.783], [3.46, 0.444, 20.895], [1.273, 5.82, 16.419], [8.708, 6.808, 21.185], [10.463, 8.222, 20.699], [1.752, 9.606, 18.952], [8.594, 2.029, 19.1], [10.46, 9.469, 22.286], [1.503, 1.041, 16.299], [3.461, 5.694, 20.898], [3.82, 2.166, 16.888], [5.178, 1.805, 19.074], [1.709, 6.808, 21.183], [6.743, 1.815, 17.11], [5.964, 7.068, 14.212], [9.691, 2.658, 16.561], [8.71, 8.177, 22.656], [8.709, 0.118, 22.714], [6.84, 3.067, 18.594], [3.755, 4.692, 16.486], [6.698, 7.223, 16.929], [10.461, 2.969, 20.705], [5.33, 5.781, 17.383], [10.098, 9.032, 18.844], [3.351, 3.295, 18.448], [3.679, 7.093, 16.735], [5.211, 1.558, 21.184], [3.461, 8.221, 20.7], [1.71, 5.367, 22.71], [5.209, 5.368, 22.712], [7.156, 8.427, 15.313], [1.71, 1.558, 21.187], [8.711, 2.927, 22.66], [8.263, 9.771, 18.75], [6.878, 4.461, 16.936], [8.706, 5.368, 22.713], [6.958, 5.694, 20.897], [1.839, 6.883, 19.106], [6.963, 8.222, 20.699], [1.709, 8.176, 22.654], [6.962, 0.446, 20.897], [1.711, 0.117, 22.712], [3.306, 8.318, 18.52], [10.459, 4.222, 22.289], [3.144, 9.984, 17.044], [5.136, 7.027, 19.007], [10.496, 0.45, 18.052], [8.712, 1.559, 21.188], [10.458, 5.694, 20.899], [1.473, 4.155, 18.445], [9.368, 6.192, 16.281], [2.703, 5.576, 14.301], [10.345, 7.702, 15.396], [1.724, 8.182, 15.162], [8.988, 7.163, 19.049], [0.203, 6.461, 13.978], [3.98, 2.99, 14.524], [5.666, 7.931, 12.636], [8.577, 0.603, 16.769], [8.892, 8.844, 16.17]]}, "structure_after_r2SCAN": {"cell_angstrom": [10.5, 10.5, 28.0], "elements": "O O O O O O Si O O O O O Si Si O O Si O O Si O O Si Si O O O Si O Si Si O O O O O Si O O O Si O O Si Si Si O Si Si Si Si Si O O Si Si O O O O O Si O O Si O O O O O O O Hf O Hf Hf O Hf Hf Hf O Hf O O O O O O O Hf Hf O Hf Hf O O O O Hf O O O Hf O O O O Hf O O O O O Hf O O O Hf Hf Hf O Hf O O O Hf Hf O O O O O O O O O O Hf Hf O O O Hf O O O O Nb O O O Ca Nb Ca O", "tags": "11011101000011110100001111110101011001101010001011111001111110011000000121112121222212212121211121221121211211122111211112222122112212222121112211111111111", "positions_angstrom": [[8.906, 3.44, 11.58], [1.619, 9.201, 11.516], [5.738, 10.232, 6.398], [0.039, 10.237, 14.487], [0.716, 4.365, 12.867], [3.769, 10.561, 10.815], [6.43, 6.566, 7.627], [10.268, 2.019, 13.244], [1.25, 0.537, 7.512], [0.655, 1.933, 5.391], [3.642, 8.702, 6.837], [6.142, 5.999, 9.148], [4.724, 3.59, 10.983], [4.771, 6.225, 9.961], [10.061, 1.326, 9.174], [3.941, 8.841, 12.741], [0.728, 7.141, 8.028], [2.188, 1.809, 9.605], [9.621, 7.134, 5.481], [8.644, 1.46, 8.366], [10.139, 5.967, 7.785], [3.02, 0.403, 5.719], [1.357, 5.819, 13.226], [1.742, 0.655, 17.716], [5.534, 1.612, 14.561], [7.321, 8.38, 11.625], [9.208, 10.224, 12.22], [9.79, 3.557, 12.938], [0.461, 9.756, 5.286], [2.799, 6.176, 15.83], [0.999, 1.764, 8.548], [4.028, 4.821, 10.127], [2.16, 6.698, 7.375], [1.062, 7.457, 9.552], [6.343, 3.884, 11.091], [4.944, 6.432, 6.912], [1.363, 0.512, 5.895], [7.754, 2.271, 9.505], [6.992, 1.601, 12.136], [7.773, 0.113, 8.14], [3.685, 1.154, 9.629], [8.379, 9.39, 5.969], [5.109, 6.762, 11.442], [7.14, 9.61, 7.026], [4.124, 10.233, 6.776], [3.674, 7.267, 7.547], [4.71, 2.326, 9.94], [10.28, 2.947, 6.376], [0.968, 7.773, 11.105], [6.637, 0.97, 13.609], [9.562, 0.613, 13.523], [7.51, 2.77, 11.042], [6.343, 9.826, 13.606], [0.056, 8.493, 7.432], [9.87, 8.713, 5.979], [2.965, 9.932, 12.042], [8.157, 0.905, 14.35], [2.643, 0.505, 13.222], [4.037, 3.382, 12.377], [9.893, 7.797, 11.457], [8.861, 4.195, 14.098], [9.252, 5.818, 6.429], [8.962, 2.128, 6.914], [1.771, 6.59, 11.87], [8.791, 8.642, 12.25], [9.746, 4.379, 5.785], [3.961, 7.389, 9.142], [6.796, 8.162, 7.69], [7.65, 5.815, 6.834], [4.055, 0.388, 8.27], [0.745, 3.134, 7.692], [8.734, 8.238, 13.842], [5.24, 7.094, 21.076], [9.37, 4.722, 18.154], [5.147, 0.959, 17.184], [8.742, 4.6, 16.026], [5.24, 3.21, 22.549], [6.782, 8.821, 18.442], [3.49, 4.506, 22.179], [1.998, 10.394, 14.96], [1.74, 3.21, 22.552], [6.991, 9.757, 22.177], [10.49, 0.727, 20.791], [6.99, 3.256, 20.595], [6.477, 10.015, 16.518], [5.242, 8.462, 22.547], [5.24, 0.402, 22.601], [1.996, 1.95, 18.783], [3.488, 3.255, 20.594], [0.234, 6.253, 18.056], [3.49, 9.756, 22.177], [0.449, 8.265, 17.226], [6.988, 4.506, 22.179], [10.448, 2.969, 18.312], [5.048, 9.858, 18.597], [5.136, 4.63, 18.694], [3.49, 0.728, 20.787], [1.302, 6.064, 16.334], [8.738, 7.092, 21.077], [10.494, 8.506, 20.591], [1.78, 9.891, 18.874], [8.634, 2.297, 18.991], [10.49, 9.754, 22.178], [1.573, 1.366, 16.19], [3.491, 5.978, 20.79], [3.858, 2.447, 16.801], [5.214, 2.079, 18.961], [1.74, 7.092, 21.075], [6.793, 2.086, 17.011], [6.042, 7.248, 14.167], [9.709, 2.924, 16.448], [8.74, 8.461, 22.548], [8.74, 0.403, 22.606], [6.876, 3.336, 18.487], [3.789, 4.96, 16.393], [6.731, 7.481, 16.864], [10.491, 3.254, 20.597], [5.358, 6.05, 17.295], [10.133, 9.293, 18.723], [3.392, 3.564, 18.366], [3.691, 7.362, 16.622], [5.241, 1.843, 21.076], [3.491, 8.505, 20.592], [1.74, 5.652, 22.602], [5.24, 5.652, 22.604], [7.198, 8.664, 15.254], [1.74, 1.842, 21.079], [8.741, 3.211, 22.552], [8.298, 10.04, 18.679], [6.909, 4.733, 16.85], [8.736, 5.652, 22.605], [6.989, 5.978, 20.789], [1.872, 7.16, 19.006], [6.994, 8.507, 20.591], [1.74, 8.46, 22.546], [6.992, 0.73, 20.789], [1.741, 0.401, 22.604], [3.321, 8.601, 18.415], [10.489, 4.506, 22.181], [3.126, 10.239, 16.936], [5.158, 7.313, 18.908], [10.542, 0.705, 17.907], [8.742, 1.843, 21.08], [10.488, 5.978, 20.791], [1.51, 4.42, 18.363], [9.393, 6.462, 16.2], [2.696, 5.765, 14.221], [10.371, 7.953, 15.311], [1.726, 8.446, 15.029], [9.049, 7.426, 18.942], [0.184, 6.668, 13.914], [3.937, 3.197, 14.486], [5.678, 8.09, 12.601], [8.61, 0.856, 16.68], [8.914, 9.082, 16.147]]}, "run_times": ["melt and quench of 2 cells with the learned potential PET-MAD, 64 runs (155 atoms): 2,238 to 5,243 s each on 4 vCPUs (AMD EPYC, Intel Xeon).", "r²SCAN relaxation, 128 runs (155 atoms): 98 to 640 s each on 16 vCPUs (AMD EPYC, Intel Xeon).", "HSE06 single point, 4 runs (155 atoms): 400 to 647 s each on 16 vCPUs (AMD EPYC)."]}